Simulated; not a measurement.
{"formula": "VCr2Pt9", "space_group": "P4/mmm", "property": "orbital make-up of the electronic states", "method": {"name": "r²SCAN, with Löwdin's projections of the states", "program": "our DFT code", "known_error": "In our tests on 61 crystals, our DFT code and VASP agreed within 0.05 eV on a centre and 1 point on a share nine times in ten, but another choice of orbitals often changes a share by 10 to 60% of itself, and typically moves a centre by 0.1 eV, or by 0.3 for an early metal's d and 0.7 for a metal's p."}, "notes": ["Our DFT code projects the states on free atoms' orbitals, made orthogonal by Löwdin's method, and our own script averages over energy, so counts and shares are approximate.", "A shell's centre is the mean energy of the middle 80% of its filled states, over all its element's atoms, and its marks are the means around their 10% and 90% points. Its count includes its share of the bonds, so a formally empty shell has one too.", "Energies are from the Fermi level, and states are counted down to −12 eV, or −17 for V 3d and Cr 3d. A shell may have gaps between its marks, so its centre is a mean and needn't be a level. Weight in a distant band can pull a mark far out, and the centre too.", "Densities of states are of both spins, and are converged to about 5%, except beside narrow peaks and in dips. Those at the Fermi level are averaged over about 0.1 eV, so beside a steep edge they take in its tail.", "The rest of the states lies in shells that aren't named, such as most elements' outer s, or in no orbital, as between the atoms. Most metals' empty p shells aren't projected on, so their neighbours' counts and shares take in part of that weight.", "These states are calculated without spin–orbit coupling, which would split Pt 5d.", "The remaining notes are on the crystal's structure and ground state.", "r²SCAN puts the magnetic metals Cr, Fe and Co too low in energy beside many of their compounds, so one that has been made can seem unstable, most of all where that element is among its competing phases.", "r²SCAN can give a metal moments that are too large, or that the real one lacks, and can choose the wrong order."], "structure": {"cell": {"a": 3.893, "c": 11.703}, "sites": [["V", "1a", 0, 0, 0], ["Cr", "2g", 0, 0, 0.336], ["Pt", "1c", 0.5, 0.5, 0], ["Pt", "2e", 0, 0.5, 0.5], ["Pt", "2h", 0.5, 0.5, 0.3318], ["Pt", "4i", 0, 0.5, 0.164]], "relaxed_in": "r²SCAN", "starting_structure": "a calculated one from the Alexandria database"}, "values": {"filled_shells": {"V 3d": {"electrons_per_atom": 3.7, "centre_eV": -2.3, "lower_mark_eV": -5.8, "upper_mark_eV": -0.2}, "Cr 3d": {"electrons_per_atom": 4.9, "centre_eV": -2.09, "lower_mark_eV": -5.3, "upper_mark_eV": -0.4}, "Pt 5d": {"electrons_per_atom": 8.9, "centre_eV": -3.76, "lower_mark_eV": -6.2, "upper_mark_eV": -1.1}}, "states_at_the_fermi_level_per_eV_per_atom": 1.18, "mean_states_per_eV_per_atom_in_ranges_from_the_fermi_level": {"−1.5 to 0 eV": 0.98, "−0.3 to 0 eV": 1.13, "0 to 0.3 eV": 1.02, "0 to 1.5 eV": 0.61}, "shares_at_the_fermi_level_percent": {"Pt 5d": 65, "Cr 3d": 19, "V 3d": 12, "the rest": 5}, "states_at_the_fermi_level_per_eV_per_atom_of_its_element": {"V 3d": 1.66, "Cr 3d": 1.37, "Pt 5d": 1.02}}, "ground_state": {"method": "r²SCAN", "program": "our DFT code", "energy_above_hull_meV_per_atom": 2, "magnetic_order": "ferromagnetic"}, "notes_on_the_results": {"notes": ["Within 1.5 eV of the Fermi level the density of states, per eV and atom and averaged over about 0.1 eV, is highest (1.19) at −0.05 eV. Within 1.5 eV of the Fermi level it is lowest (0.27) at +0.70 eV."]}, "run_times": {"this_property": ["Our DFT code, r²SCAN single point with density of states (12 atoms, 243 k-points, 1,734-point k-mesh for the density of states, spin-polarised): 52 s on 16 vCPUs (AMD EPYC)."]}}